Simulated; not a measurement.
{"formula": "Pb2HgCrO6", "space_group": "P-1", "property": "large polarons", "method": {"name": "r²SCAN+rVV10, by Fröhlich's model and Feynman's solution of it, from the band masses, the Born charges and the vibrations at Γ, with the response to a field in r²SCAN", "program": "dft", "known_error": "In our tests on six simple semiconductors and halides, the electrons' coupling lay within 20% of the value that follows from measurements in five (listed by Devreese, arXiv:cond-mat/0004497) and was half of it in CuCl (whose measured phonon we took from memory), and holes, edges of d or f bands and compounds of Pb, Bi or Po weren't tested."}, "notes": ["Spin–orbit coupling is left out. Where an edge is made of the levels of Pb or Hg, other than s levels, it can change that carrier's mass severalfold, and the other values change with the mass.", "Masses are in electron masses, at the polar phonons' energy from each band edge, and α is the Fröhlich coupling. The model leaves out short-range forces, which can trap a carrier whatever its α.", "Here k is in the reciprocal vectors of the cell that is given.", "The remaining notes are on the crystal's structure and ground state.", "The gap in r²SCAN+rVV10 is typically 20 to 30% too narrow, by our tests."], "values": {"electron_frohlich_coupling": null, "electron_polaron_binding_meV": null, "electron_polaron_mass_m_e": null, "hole_frohlich_coupling": 4.65, "hole_polaron_binding_meV": 166, "hole_polaron_mass_m_e": 9.4, "mean_longitudinal_polar_phonon_meV": 33}, "structure": {"cell": {"a": 6.474, "b": 7.152, "c": 7.609, "alpha": 91.83, "beta": 92.36, "gamma": 111.58}, "sites": [["Pb", "2i", 0.1787, 0.2487, 0.3932], ["Pb", "2i", 0.221, 0.2453, 0.8657], ["Hg", "2i", 0.3134, 0.7999, 0.3669], ["Cr", "2i", 0.2995, 0.7351, 0.8519], ["O", "2i", 0.0537, 0.8906, 0.3678], ["O", "2i", 0.1622, 0.8898, 0.8701], ["O", "2i", 0.1584, 0.5501, 0.7097], ["O", "2i", 0.326, 0.6379, 0.0395], ["O", "2i", 0.4181, 0.2735, 0.625], ["O", "2i", 0.45, 0.1482, 0.2163]], "relaxed_in": "r²SCAN+rVV10", "starting_structure": "a measured one from the Crystallography Open Database"}, "ground_state": {"method": "r²SCAN+rVV10", "program": "dft", "energy_above_hull_meV_per_atom": 0, "magnetic_order": "none"}, "notes_on_the_results": {"notes": ["ε∞ is 5.01 and ε₀ is 14.6, and 1/ε∞ − 1/ε₀, as a mean over directions, is 0.132. The longitudinal polar modes that screen most lie between 15 and 115 meV. One mean stands for them only roughly.", "Electrons, at a point near k = (0.38, −0.51, 0.29): the conductivity mass is 2.9, and α uses ⟨√m⟩² = 3.6. Summed over the polar modes, α is 5.53, and with a mean phonon of 33 meV the length √(ħ/2mω) is 5.7 Å. The polaron is bound by 199 meV, and its mass is 28. With the band's anisotropy, the coupling adds to the polaron's mass, to first order, as α = 8.00 would in a round band. By direction and band, the masses run from about 1.0 to 23 or more, so one mass stands for them only roughly. The polaron's binding and mass are unsure, since so strongly coupled a carrier may well trap itself and hop, which a large polaron's model doesn't describe. The conductivity mass and the polaron's mass are unsure, since they depend on how the band is interpolated and averaged between the calculated directions. None of these numbers for the electrons counts as a value, since in r²SCAN+rVV10 another valley at a point near k = (−0.16, 0.28, 0.29), or a flat stretch of the band, lies within 0.05 eV of their edge, and the model leaves that out.", "Holes, at the zone-boundary point k = (0.5, −0.5, 0): the conductivity mass is 2.6, and α uses ⟨√m⟩² = 2.7. Summed over the polar modes, α is 4.65, and with a mean phonon of 33 meV the length √(ħ/2mω) is 6.6 Å. The polaron is bound by 166 meV, and its mass is 9.4. With the band's anisotropy, the coupling adds to the polaron's mass, to first order, as α = 5.12 would in a round band. By direction and band, the masses run from about 1.6 to 5.3 or more, so one mass stands for them only roughly.", "Each band within 0.12 eV of an edge is calculated out to 0.4 Å⁻¹ from it, and interpolated smoothly between the calculated directions. The conductivity mass is from the carriers' mean squared speed in those bands, by Boltzmann's weights. Their kT is set to two fifths of the phonons' energy, so that a parabolic band's current would be carried at that energy.", "For the coupling and the range of masses, a band is taken as a parabola in each direction, which understates α and the polaron's mass where it flattens further out. Where it doesn't reach the phonons' energy, the parabola is fitted where it comes nearest to that, and is rough. In the coupling, a split-off band counts by its Boltzmann factor at 300 K, or is left out if it's over 0.04 eV away and flat in some direction. A polaron's mass is the conductivity mass times the factor that Feynman's whole solution gives for the ellipsoid that best fits its band."]}, "run_times": {"this_property": ["r²SCAN+rVV10 finite-difference Γ-point phonons with their ground state (20 atoms, 48 k-points): 6.2 min on 16 vCPUs (AMD EPYC).", "r²SCAN DFPT permittivity and Born charges with their ground state (20 atoms, 48 k-points, further k-points of its own for the field's response): 33 s on 16 vCPUs (AMD EPYC).", "r²SCAN+rVV10 single point with band energies, 9 runs (20 atoms, 36 k-points): from 6 s (bands at 1 k-point) to 26 s (bands at 393 k-points) on 16 vCPUs (AMD EPYC), summing to 92 s.", "Together these used 2.2 vCPU-hours."]}}